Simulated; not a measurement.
{"formula": "Ca2MgSbAs", "space_group": "Cmc2_1", "property": "Pockels effect", "method": {"name": "r²SCAN perturbation theory for χ⁽²⁾, the Raman tensors and the Born charges, and r²SCAN+rVV10 finite displacements for the vibrations at Γ, in a clamped cell at 0 K and at low optical frequency", "program": "The DFT code, with our own scripts for combining those by Veithen, Gonze and Ghosez's formula", "known_error": "In our tests on three crystals whose gaps in r²SCAN are under 1.5 eV, CdSe's r was 0.9 times the measured one, GaAs's 1.4 times, and CuCl's had the wrong sign."}, "notes": ["r is in Voigt's notation, with x, y and z along a, b and c. Symmetry gives the entries that aren't listed, and all change sign in the inverted crystal.", "Each largest value is over all polarisations of the light and directions of the field. The field's sense, which isn't given, is the one that makes r positive, and its parts' signs follow that.", "A field E changes the refractive index n by −n³rE/2.", "The values leave out spin–orbit coupling.", "The remaining notes are on the crystal's structure and ground state.", "The gap in r²SCAN+rVV10 is typically 20 to 30% too narrow, by our tests.", "With spin–orbit coupling a gap in r²SCAN+rVV10 is usually too narrow, so it needn't be nearer the real one than the gap without."], "values": {"largest_r_pm_per_V": 1.28, "largest_n3r_pm_per_V": 30.8, "largest_n3r_over_the_permittivity_along_the_field_pm_per_V": 2.09, "of_the_largest_r": {"light_polarised": "along c", "field": "along c", "electrons_part_pm_per_V": 0.03, "ions_part_pm_per_V": 1.25, "clamped_permittivity_along_the_field": 14.7, "vibrations_that_give_most": [{"frequency_cm-1": 186, "part_pm_per_V": 0.88, "kinetic_energy": "71% on Ca, 14% on As and 11% on Sb"}, {"frequency_cm-1": 65, "part_pm_per_V": 0.48, "kinetic_energy": "53% on Sb, 23% on As and 20% on Ca"}, {"frequency_cm-1": 178, "part_pm_per_V": -0.35, "kinetic_energy": "74% on Ca and 17% on As"}]}, "r_pm_per_V": {"r33": -1.28, "r42": 0.69, "r51": -0.58, "r23": 0.51, "r13": -0.17}, "electrons_parts_pm_per_V": {"r33": -0.03, "r42": 0.6, "r51": -0.39, "r23": 0.59, "r13": -0.39}, "ions_parts_pm_per_V": {"r33": -1.25, "r42": 0.09, "r51": -0.19, "r23": -0.09, "r13": 0.22}, "refractive_indices_for_light_polarised": {"along a": 2.907, "along b": 2.906, "along c": 2.888}}, "structure": {"cell": {"a": 4.403, "b": 16.458, "c": 7.62}, "sites": [["Ca", "4a", 0, 0.0389, 0], ["Ca", "4a", 0, 0.2107, 0.368], ["Mg", "4a", 0, 0.4003, 0.1655], ["Sb", "4a", 0, 0.4319, 0.7937], ["As", "4a", 0, 0.1758, 0.7544]], "relaxed_in": "r²SCAN+rVV10", "starting_structure": "a calculated one from the Open Quantum Materials Database"}, "ground_state": {"method": "r²SCAN+rVV10", "program": "dft", "energy_above_hull_meV_per_atom": 11, "magnetic_order": "none"}, "notes_on_the_results": {"notes": ["The electrons' response keeps r²SCAN's own gap, which is about 1.4 eV on its k-mesh, though a mesh can miss the band edges. The cell is clamped, as above its acoustic resonances, so the part that a piezoelectric strain adds is left out.", "The product n³r is largest for about the same light and field as r.", "The ratio of n³r to the clamped permittivity along the field is largest for about the same light and field as r."]}, "run_times": {"this_property": ["r²SCAN DFPT Raman tensors and χ⁽²⁾ with their ground state (10 atoms, 75 k-points, 600-point k-mesh for the density and further k-points of its own for the field's response): 7.1 min on 16 vCPUs (Intel Xeon).", "r²SCAN+rVV10 finite-difference Γ-point phonons with their ground state (10 atoms, 48 k-points): 99 s on 16 vCPUs (Intel Xeon).", "r²SCAN DFPT permittivity and Born charges with their ground state (10 atoms, 48 k-points, 162-point k-mesh for the density and further k-points of its own for the field's response): 82 s on 16 vCPUs (AMD EPYC).", "Together these used 2.7 vCPU-hours."]}}